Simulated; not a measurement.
{"material": "amorphous Si₂N₂O", "defect": "interstitial Ag", "method": "These results are calculated by density functional theory, in the hybrid HSE06 unless a key names another functional. The film is modelled by 6 periodic cells, with no surface, which were chosen from 32 for a low energy, a wide gap and few dangling bonds. First the learned potential PET-MAD-S 1.6 quenched 1 from the melt at about 60 K/ps, with springs to keep hot anions from pairing; learned NEP potentials quenched 5 from the melt at about 4 K/ps and a chosen density, with springs against gas molecules, and the learned PET-MAD-S 1.6 annealed those. r²SCAN then aged each by keeping whichever of over 100 local disturbances lowered it, and r²SCAN+rVV10 relaxed it to zero stress. Plain r²SCAN then relaxed its atoms once more. Each site is a random hollow of a cell. The film only relaxes about the defect, and isn't melted or annealed with it, so an impurity that was there during growth may be bonded otherwise. The search can move the defect by a bond or more, and to another place at each charge. Our plane-wave PAW DFT code relaxed each charge at fixed volume and spin, first in r²SCAN (500 eV) from distorted starts and from the neighbouring charges' structures, and then in HSE06 (450 eV) from the best of those, at the k-point (¼, ¼, ¼), with Γ too for the band edges. Spin–orbit coupling and zero-point motion are left out. Charged cells have Kumagai and Oba's correction, and vertical levels that of Gake et al., both in our own code, with the film's dielectric constants from perturbation theory in r²SCAN, at Γ in one to three of its cells.", "known_error": "In our tests, mostly on vacancies, H and main-group guests in oxides and nitrides, a site's thermodynamic level in HSE06 moved by 0.05 eV in VASP at the same structures (root mean square), by 0.2 in a cell four times as large, and by 0.2 with 60% more starts, which moved a mean of six sites by 0.1. Most hardly moved, and a few by 1 eV or more. Those starts moved HSE06's vertical levels by 0.4 eV, and formation energies in both HSE06 and r²SCAN by 0.2, apart from two sites in Si₃N₄. Where we compared them, HSE06's gaps of such cells lay from about 1.5 eV under measured ones (SiO₂ and AlN) to about 1 over (Nb₂O₅), so whether a level near an edge is in a real film's gap isn't settled.", "check_against_measurements": "We found no measured level of an identified defect in an amorphous nitride. In HSE06, eleven vertical levels in amorphous oxides were 0.9 eV from measured absorption, photoemission and detrapping energies (root mean square), which misses our bar of 0.6, though an absorption also has the attraction that these leave out. The error in a change was 1.2 eV, against 2.1 for predicting none. HSE06's thermodynamic levels in two silicate glasses failed against redox potentials in melts: under 80% of pairs were in order, and changes were worse than predicting none. A melt compensates each charge and these cells don't, and the errors follow the defect's charge, by about 1 eV for each unit.", "warnings": [], "definitions": "A level is the Fermi level at which two relaxed charges are equal in energy, whatever barrier lies between them. A vertical level keeps the atoms of its first charge, and has no attraction between electron and hole. Each method's edges are its own highest filled and lowest empty levels of the same cell with nothing added. They can be tail states, and they and the film's own traps can lie on the miscoordinated atoms that a fast quench leaves. U is the level at which a charge gains an electron less that at which it loses one. It is given only at sites where every carrier is on or beside the defect, and the spin on the Ag changes in both steps with no bond between anions made or broken, so its mean needn't be the difference of the mean levels. A carrier counts as spread if under about half of it lies in a sphere of 15 atoms' volume. So small a cell can't hold a shallow, hydrogen-like state. A state with no unpaired electron is spin-restricted. Each method has its own state of each charge, which is the lowest that it found, except that one with a spread carrier has to be 0.7 eV lower to count, and one with a carrier trapped elsewhere 0.5 eV. Charges that weren't tried can be lower, as the film itself can trap further carriers. A bond is any contact within 0.45 Å of the covalent radii's sum that no third atom bridges at over 80°. Formation energies have the Fermi level at the method's own valence edge, and exchange atoms with fcc Ag. They leave out what the glass itself gained, where undoing the defect shows a gain. If the Ag held all the change, its formal valence would be the charge. An atom's spin or share is that in its Voronoi cell.", "charges_tried": ["+2", "+1", "0", "−1"], "charges_left_out_as_too_large_for_the_cell": ["+3"], "site": "6 of 6", "place_angstrom": [3.36, 4.62, 7.04], "the_host_cells_atoms_by_number_of_bonds_in_r2scan": {"N": {"3": 44}, "O": {"2": 20, "3": 2}, "Si": {"4": 42, "5": 2}}, "structure_before_relaxing_made_from_the_r2scan_host": {"lattice_angstrom": [[10.602, 0.083, -0.054], [0.084, 11.062, -0.032], [-0.054, -0.032, 10.816]], "positions_angstrom": {"N1": [1.18, 4.73, 6.43], "N2": [1.58, 5.72, 3.87], "N3": [7.95, 3.45, 2.6], "N4": [6.39, 2.63, 0.89], "N5": [0.71, 10.54, 4.69], "N6": [7.68, 6.04, 6.36], "N7": [5.09, 1.87, 3.32], "N8": [0.5, 0.35, 10.41], "N9": [1.75, 10.67, 7.6], "N10": [3.73, 3.99, 5.15], "N11": [10.57, 3.55, 3.62], "N12": [10.17, 7.51, 6.52], "N13": [0.47, 1.92, 6.33], "N14": [1.13, 6.64, 10.46], "N15": [5.77, 1.3, 9.47], "N16": [9.42, 2.08, 1.14], "N17": [5.32, 9.5, 9.59], "N18": [10.58, 5.58, 1.64], "N19": [3.13, 9.51, 5.32], "N20": [6.38, 7.42, 2.72], "N21": [7.07, 0.59, 7.64], "N22": [2.62, 10.17, 10.61], "N23": [6.09, 7.38, 8.45], "N24": [8.04, 8.15, 4.47], "N25": [5.72, 9.97, 3.44], "N26": [0.22, 8.9, 9.09], "N27": [7.38, 8.5, 0.16], "N28": [8.34, 10.9, 10.56], "N29": [8.08, 9.09, 7.98], "N30": [3.73, 8.57, 7.42], "N31": [8.54, 4.3, 10.58], "N32": [3.04, 10.73, 2.77], "N33": [9.77, 10.49, 6.89], "N34": [2.86, 6.34, 1.61], "N35": [1.71, 4.02, 0.22], "N36": [4.87, 0.29, 1.04], "N37": [4.46, 8.61, 1.33], "N38": [9.27, 6.07, 4.09], "N39": [8.59, 10.11, 2.65], "N40": [3.58, 7.42, 9.87], "N41": [3.68, 2.65, 10.72], "N42": [8.71, 1.93, 9.42], "N43": [9.44, 1.37, 3.97], "N44": [8.12, 6.32, 1.61], "O45": [0.46, 10.69, 2.09], "O46": [4.87, 2.58, 7.28], "O47": [5.35, 7.4, 5.78], "O48": [2.03, 2.79, 8.4], "O49": [5.41, 4.29, 3.02], "O50": [7.57, 10.56, 5.29], "O51": [3.0, 5.02, 9.05], "O52": [4.33, 0.14, 7.2], "O53": [5.16, 5.25, 7.16], "O54": [7.67, 3.92, 7.96], "O55": [6.46, 3.69, 5.6], "O56": [5.51, 6.3, 0.45], "O57": [1.63, 7.01, 8.02], "O58": [2.65, 6.65, 5.86], "O59": [9.03, 3.58, 5.77], "O60": [1.61, 8.43, 3.27], "O61": [1.81, 1.58, 1.53], "O62": [2.93, 3.52, 2.62], "O63": [3.9, 7.56, 3.81], "O64": [10.26, 3.92, 8.35], "O65": [10.0, 8.79, 0.72], "O66": [9.3, 6.73, 10.06], "Si67": [0.99, 6.46, 6.71], "Si68": [0.83, 3.27, 7.41], "Si69": [1.46, 5.56, 0.87], "Si70": [4.6, 0.22, 2.77], "Si71": [0.49, 0.11, 6.39], "Si72": [4.19, 3.35, 3.59], "Si73": [10.58, 5.25, 3.33], "Si74": [7.97, 6.9, 3.22], "Si75": [5.02, 3.87, 6.34], "Si76": [5.09, 8.48, 2.91], "Si77": [1.33, 10.3, 9.33], "Si78": [4.08, 7.1, 0.64], "Si79": [2.56, 2.9, 1.18], "Si80": [10.09, 2.6, 5.0], "Si81": [8.82, 3.58, 9.04], "Si82": [7.42, 0.81, 9.34], "Si83": [8.55, 9.61, 0.88], "Si84": [2.66, 3.58, 9.68], "Si85": [7.76, 4.31, 6.38], "Si86": [2.15, 9.88, 3.95], "Si87": [10.47, 7.86, 10.28], "Si88": [4.6, 8.18, 8.77], "Si89": [8.03, 3.11, 0.84], "Si90": [3.24, 10.12, 6.94], "Si91": [9.8, 8.94, 7.67], "Si92": [5.43, 1.14, 7.81], "Si93": [4.38, 9.95, 0.17], "Si94": [2.38, 5.04, 5.22], "Si95": [8.05, 10.49, 6.83], "Si96": [1.72, 11.09, 1.07], "Si97": [9.41, 2.57, 2.75], "Si98": [3.81, 7.97, 5.78], "Si99": [6.9, 8.67, 9.28], "Si100": [6.31, 2.99, 2.57], "Si101": [2.34, 6.48, 9.31], "Si102": [8.84, 7.02, 5.48], "Si103": [10.1, 10.91, 3.35], "Si104": [6.14, 6.57, 6.96], "Si105": [2.43, 7.05, 3.11], "Si106": [5.16, 1.74, 0.12], "Si107": [7.42, 9.69, 3.92], "Si108": [9.22, 5.72, 0.52], "Si109": [6.75, 7.16, 1.07], "Si110": [9.57, 1.02, 10.62], "Ag111": [3.36, 4.62, 7.04]}}, "gap_in_hse06_ev": 4.62, "gap_in_r2scan_ev": 3.67, "levels": [{"charges": "+2/+1", "above_valence_edge_in_hse06_ev": 0.71, "below_conduction_edge_in_hse06_ev": 3.91, "above_valence_edge_in_r2scan_ev": 0.14, "notes_on_hse06": ["Here a carrier lies mainly on the film's atoms beyond the defect's first neighbours at charge +2, in a trap that the film has anyway or that the defect made."]}, {"charges": "+1/0", "above_valence_edge_in_hse06_ev": 3.0, "below_conduction_edge_in_hse06_ev": 1.62, "above_valence_edge_in_r2scan_ev": 2.24, "notes_on_hse06": ["Here a carrier lies mainly on the film's atoms beyond the defect's first neighbours at charge 0, in a trap that the film has anyway or that the defect made."]}, {"charges": "0/−1", "above_valence_edge_in_hse06_ev": 3.46, "below_conduction_edge_in_hse06_ev": 1.16, "above_valence_edge_in_r2scan_ev": 2.88, "notes_on_hse06": ["Here a carrier lies mainly on the film's atoms beyond the defect's first neighbours at charge 0 and −1, in a trap that the film has anyway or that the defect made."]}], "states_in_hse06": [{"charge": "+2", "unpaired_electrons": 1, "carriers": "some trapped elsewhere in the film", "lowest_of_the_charges_tried_at_fermi_levels": "below 0.71 eV", "formation_energy_in_r2scan_ev": -0.27, "correction_included_in_hse06_ev": 1.49, "bonds_of_the_added_Ag": "O at 2.35 Å", "atoms_with_most_spin": [{"atom": "N32", "spin": 0.8, "from_the_added_atom_angstrom": 7.1, "bonds": "Si at 1.71, Si at 1.72 Å"}], "unpaired_electrons_tried_in_either_method": [1], "starts": {"HSE06": 2, "r²SCAN": 19}, "largest_force_ev_per_angstrom": 0.015, "relaxed_positions_of_atoms_that_moved_over_0.15_angstrom": {"N7": [5.24, 1.93, 3.32], "N8": [0.41, 0.38, 10.24], "N32": [3.29, 10.88, 3.3], "O61": [2.03, 1.4, 1.51], "Si70": [4.79, 0.29, 2.85], "Si96": [1.51, 11.16, 0.78], "Ag111": [5.84, 4.63, 9.7]}}, {"charge": "+1", "unpaired_electrons": 0, "carriers": "on or beside the defect", "lowest_of_the_charges_tried_at_fermi_levels": "above 0.71 eV and below 3.00 eV", "formation_energy_in_r2scan_ev": -0.13, "correction_included_in_hse06_ev": 0.57, "bonds_of_the_added_Ag": "O at 2.34 Å", "unpaired_electrons_tried_in_either_method": [0, 2], "starts": {"HSE06": 1, "r²SCAN": 15}, "largest_force_ev_per_angstrom": 0.039, "relaxed_positions_of_atoms_that_moved_over_0.15_angstrom": {"Ag111": [5.88, 4.63, 9.68]}}, {"charge": "0", "unpaired_electrons": 1, "carriers": "some trapped elsewhere in the film", "lowest_of_the_charges_tried_at_fermi_levels": "above 3.00 eV and below 3.46 eV", "formation_energy_in_r2scan_ev": 2.11, "bonds_of_the_added_Ag": "O at 2.34, O at 2.54 Å", "atoms_with_most_spin": [{"atom": "Si67", "spin": 0.56, "from_the_added_atom_angstrom": 6.2, "bonds": "O at 1.60, N at 1.74, N at 1.86 Å"}, {"atom": "N12", "spin": 0.1, "from_the_added_atom_angstrom": 5.7, "bonds": "Si at 1.73, Si at 1.74, Si at 1.77 Å"}], "unpaired_electrons_tried_in_either_method": [1], "starts": {"HSE06": 2, "r²SCAN": 19}, "largest_force_ev_per_angstrom": 0.017, "relaxed_positions_of_atoms_that_moved_over_0.15_angstrom": {"N12": [9.91, 7.51, 6.73], "O47": [5.49, 7.53, 5.79], "O57": [1.62, 6.96, 7.87], "O58": [3.15, 6.47, 5.82], "Si67": [0.76, 6.48, 6.61], "Ag111": [5.88, 4.69, 9.62]}}, {"charge": "−1", "unpaired_electrons": 0, "carriers": "some trapped elsewhere in the film", "lowest_of_the_charges_tried_at_fermi_levels": "above 3.46 eV", "formation_energy_in_r2scan_ev": 4.99, "correction_included_in_hse06_ev": 0.24, "bonds_of_the_added_Ag": "O at 2.34, O at 2.55 Å", "trapped_pairs": [{"what": "a pair of electrons", "mainly_on": [{"atom": "Si67", "share": 0.48, "from_the_added_atom_angstrom": 6.5, "bonds": "O at 1.63, N at 1.75 Å"}, {"atom": "N12", "share": 0.12, "from_the_added_atom_angstrom": 5.7, "bonds": "Si at 1.71, Si at 1.72, Si at 1.75 Å"}]}], "unpaired_electrons_tried_in_either_method": [0], "starts": {"HSE06": 2, "r²SCAN": 25}, "largest_force_ev_per_angstrom": 0.043, "relaxed_positions_of_atoms_that_moved_over_0.15_angstrom": {"N1": [1.27, 4.41, 6.32], "N12": [9.82, 7.69, 6.75], "N21": [7.05, 0.76, 7.6], "N29": [7.92, 9.31, 8.1], "O47": [5.52, 7.54, 5.8], "O48": [2.05, 2.63, 8.47], "O57": [1.52, 6.95, 7.84], "O58": [3.24, 6.39, 5.86], "O64": [10.36, 3.77, 8.37], "Si67": [0.87, 7.24, 6.37], "Si68": [0.94, 3.17, 7.37], "Si91": [9.61, 9.04, 7.79], "Si101": [2.23, 6.46, 9.15], "Ag111": [5.9, 4.67, 9.62]}}]}